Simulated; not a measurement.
{"material": "amorphous SiO₂/largely crystalline HfO₂ with an oxide layer of 75% Mg and 25% Ta", "family": "dipole layers between amorphous silica and largely crystalline hafnia", "design": {"dopant": "Mg", "codopant": "Ta", "share": 25}, "added_cations_1e14_per_cm2": {"Mg": 5.44, "Ta": 1.81}, "method": "Learned potentials made this structure. NEP89 quenched the two films, and PET-MAD relaxed them, and then, with every mass set to 25 u, melted the middle of the stack at 5000 K, held it at 3200 K for 4.5 ps, cooled it to 1400 K in 9 ps and then to 100 K, and relaxed it. r²SCAN at 500 eV (PAW, Γ point, dipole correction) then relaxed it for up to 12 steps, towards 0.12 eV/Å. Atoms tagged 0 stayed where the potentials put them, and those tagged 2 moved as one body. The undoped stacks' and crystalline oxides' values were calculated beforehand in the DFT code, with the same PAW files. A threshold shift is the vacuum step of a blank, which is the same stack with a layer of HfO₂, less this stack's.", "check_against_measurements": "This method missed its check: for six elements, differences between mean shifts were 0.32 V off, where 0.25 was allowed and predicting no change gives 0.44. That supports a large change's direction, and not its size. The other quantities are unchecked.", "limits": "There is no silicon channel, gate metal or fixed charge, and the layer was put at the interface by hand. The potentials have no explicit long-range electrostatics. PET-MAD's energies favour large dipoles more than r²SCAN's do, so it probably exaggerates differences between layers. The slab's free faces can set its gap. The melt's height is fixed by an assumed volume for each oxide, which the added thickness mostly repeats.", "note": "This is one small glass. Its step scatters from glass to glass by 0.6 to 1.2 V, depending on the layer, so only the mean of many is a prediction. A state's shares are as the DFT code divides it among the atoms, and another division would give other shares.", "zero_of_the_shifts": "The blank only adds HfO₂ to HfO₂, which should shift nothing, yet its vacuum step lies 0.26 ± 0.05 V from that of the stack with no layer, for an unknown cause. So the zero of these shifts is unsure by about that much, and those from the blank were mostly more negative than the measured ones.", "threshold_shift_of_all_cells_V": {"mean": -0.267, "standard_error": 0.081, "cells": 128, "mean_from_the_stack_with_no_layer": -0.003}, "r2SCAN": {"vacuum_step_hafnia_less_silica_eV": -1.189, "slab_gap_eV": 4.529, "highest_filled_state_shares": {"O": 0.95, "Si": 0.0, "Hf": 0.04, "Mg": 0.0, "Ta": 0.0}, "lowest_empty_state_shares": {"O": 0.39, "Si": 0.0, "Hf": 0.6, "Mg": 0.0, "Ta": 0.0}, "threshold_shift_V": 0.044, "largest_force_left_eV_per_angstrom": 0.961, "dopants": {"Mg": {"effective_coordination_number": 4.03, "oxygen_bond_angstrom": 2.003, "share_of_its_oxygens_on_Si": 0.48, "share_of_its_oxygens_on_Hf": 0.48}, "Ta": {"effective_coordination_number": 3.79, "oxygen_bond_angstrom": 1.872, "share_of_its_oxygens_on_Si": 0.14, "share_of_its_oxygens_on_Hf": 0.43}}, "Si_O_Si_bridges": 41, "oxygens_on_one_Si": 14, "O_O_bonds": 0}, "structure_from_the_learned_potentials": {"cell_angstrom": [10.5, 10.5, 28.0], "elements": "O O O O O O O O O Si O O Si Si O Si Si Si O O O O O O O Si O O O O O Si O O O O O O O O O O Si Si Si O Si O O O Si O O O Si Si O O Si Si Si O Si O Si Si O O Si O Si Si O Hf O O Hf Hf Hf O O Hf Hf O O O O Hf O O O O Hf Hf Hf Hf Hf O O O O Hf Hf O O O Hf O Hf O O O Hf Hf O O Hf O O Hf O Hf O O O Hf Hf O O O O O O Hf O O O O O O O O O O Mg Mg Mg O O O Mg O O O O O Mg Ta O Ta O O Mg", "tags": "0110111011010100010100100010011100100001110011011111110100010000010011112111221212211112112211111122211222221222112122222212122111112212221211111111111111111111111", "positions_angstrom": [[2.528, 2.356, 7.573], [1.895, 5.325, 14.122], [8.824, 9.59, 10.786], [9.384, 2.866, 5.3], [3.164, 3.192, 11.774], [5.444, 4.746, 13.107], [9.226, 7.158, 11.734], [5.701, 1.542, 7.958], [3.913, 1.804, 9.712], [1.622, 7.35, 9.77], [9.777, 0.232, 5.57], [7.392, 5.424, 11.53], [1.121, 2.605, 8.347], [9.46, 8.718, 12.104], [4.651, 5.591, 5.03], [5.046, 5.304, 8.185], [5.757, 1.38, 6.346], [9.928, 9.41, 9.514], [10.267, 6.33, 7.386], [5.413, 8.842, 10.284], [6.161, 8.542, 7.688], [0.676, 4.146, 8.19], [0.514, 9.247, 12.231], [8.3, 8.687, 6.018], [2.06, 7.514, 8.171], [2.782, 2.344, 5.954], [2.504, 0.59, 11.509], [6.246, 7.569, 5.245], [6.214, 5.723, 7.153], [0.035, 7.916, 9.666], [0.618, 10.425, 9.911], [6.486, 5.894, 12.834], [2.756, 3.814, 5.267], [6.211, 10.37, 5.871], [6.231, 2.108, 10.72], [10.495, 1.789, 7.506], [9.468, 9.701, 8.024], [2.093, 6.323, 5.861], [4.251, 1.66, 5.732], [1.756, 6.012, 10.6], [1.366, 2.412, 9.929], [7.494, 7.307, 9.633], [6.706, 8.83, 6.191], [8.045, 3.649, 5.887], [8.558, 10.448, 14.322], [5.398, 8.683, 17.424], [3.29, 5.213, 5.849], [2.412, 8.603, 10.468], [8.68, 8.954, 13.512], [4.95, 6.601, 9.138], [2.718, 2.04, 10.748], [5.429, 3.969, 9.042], [5.056, 1.698, 13.875], [5.818, 7.327, 12.384], [1.117, 7.121, 6.9], [5.164, 8.707, 11.906], [1.428, 1.684, 5.306], [7.371, 4.934, 5.058], [9.78, 4.975, 8.152], [0.765, 4.226, 14.553], [6.162, 5.963, 5.548], [6.855, 2.518, 5.91], [9.676, 9.382, 6.454], [8.59, 4.231, 7.327], [10.389, 1.69, 5.874], [6.022, 7.835, 9.159], [3.717, 4.89, 7.379], [0.492, 8.458, 6.208], [1.577, 9.821, 11.098], [9.23, 5.332, 9.637], [5.385, 2.356, 9.34], [8.363, 6.308, 10.603], [3.544, 9.132, 22.97], [3.495, 9.398, 17.366], [0.369, 2.719, 18.55], [8.662, 5.769, 17.165], [1.795, 2.732, 22.539], [1.795, 7.981, 22.537], [10.286, 4.288, 17.384], [7.046, 6.692, 22.906], [5.407, 0.887, 17.009], [3.544, 5.317, 21.439], [5.295, 7.98, 22.538], [1.702, 0.096, 17.219], [8.397, 1.034, 13.175], [3.924, 3.366, 15.906], [8.577, 3.25, 17.858], [0.048, 0.067, 21.438], [0.044, 8.053, 18.495], [1.853, 5.419, 17.219], [0.042, 3.882, 22.963], [5.294, 9.447, 21.15], [1.774, 1.346, 18.827], [5.132, 1.676, 18.888], [5.42, 7.127, 18.841], [0.066, 9.292, 16.745], [8.837, 6.803, 15.352], [3.488, 8.024, 18.946], [0.046, 6.693, 22.906], [3.546, 1.442, 22.912], [1.795, 4.196, 21.148], [7.126, 9.78, 17.334], [3.783, 4.443, 17.649], [8.797, 9.451, 21.146], [1.797, 1.47, 20.958], [8.798, 6.722, 20.951], [8.795, 2.73, 22.532], [0.046, 9.134, 22.963], [9.032, 1.567, 18.844], [7.042, 3.88, 22.959], [5.292, 1.468, 20.952], [7.046, 1.441, 22.902], [8.735, 7.02, 18.816], [1.786, 6.858, 18.74], [5.295, 6.719, 20.954], [9.039, 0.109, 17.523], [5.293, 2.731, 22.533], [8.794, 4.199, 21.144], [8.8, 1.471, 20.95], [0.044, 5.316, 21.437], [1.797, 6.718, 20.954], [7.045, 0.064, 21.437], [0.103, 0.334, 19.44], [3.545, 3.883, 22.965], [2.074, 8.055, 16.873], [7.044, 5.316, 21.437], [3.545, 0.065, 21.443], [10.498, 5.524, 19.175], [7.206, 8.298, 19.026], [2.349, 0.731, 14.09], [3.462, 5.527, 19.35], [3.611, 0.206, 19.161], [1.798, 9.445, 21.146], [8.796, 7.983, 22.534], [7.022, 0.669, 19.12], [3.545, 6.691, 22.909], [0.045, 1.441, 22.909], [5.292, 4.197, 21.143], [3.266, 2.724, 18.694], [7.045, 9.132, 22.962], [7.071, 5.696, 19.3], [0.572, 3.318, 13.255], [5.592, 3.373, 18.094], [10.106, 5.173, 15.289], [5.1, 3.105, 12.284], [7.195, 0.694, 11.721], [1.924, 4.737, 12.101], [6.816, 3.465, 15.699], [3.697, 8.882, 12.654], [4.078, 9.645, 15.384], [0.653, 1.595, 14.401], [10.016, 0.102, 15.101], [0.808, 3.16, 15.83], [8.476, 8.258, 16.769], [5.221, 5.836, 17.333], [7.453, 6.264, 14.104], [7.036, 4.538, 17.509], [3.942, 10.463, 13.768], [0.073, 7.834, 15.308], [5.434, 2.356, 15.646], [5.77, 10.095, 12.516], [7.331, 10.342, 15.389], [1.671, 6.69, 15.493]]}, "structure_after_r2SCAN": {"cell_angstrom": [10.5, 10.5, 28.0], "elements": "O O O O O O O O O Si O O Si Si O Si Si Si O O O O O O O Si O O O O O Si O O O O O O O O O O Si Si Si O Si O O O Si O O O Si Si O O Si Si Si O Si O Si Si O O Si O Si Si O Hf O O Hf Hf Hf O O Hf Hf O O O O Hf O O O O Hf Hf Hf Hf Hf O O O O Hf Hf O O O Hf O Hf O O O Hf Hf O O Hf O O Hf O Hf O O O Hf Hf O O O O O O Hf O O O O O O O O O O Mg Mg Mg O O O Mg O O O O O Mg Ta O Ta O O Mg", "tags": "0110111011010100010100100010011100100001110011011111110100010000010011112111221212211112112211111122211222221222112122222212122111112212221211111111111111111111111", "positions_angstrom": [[2.528, 2.356, 7.573], [2.127, 5.778, 13.883], [8.891, 9.667, 10.727], [9.384, 2.866, 5.3], [3.348, 3.353, 11.62], [5.766, 4.672, 13.31], [9.249, 7.271, 11.727], [5.701, 1.542, 7.958], [3.951, 1.767, 9.689], [1.686, 7.441, 9.758], [9.777, 0.232, 5.57], [7.434, 5.511, 11.565], [1.121, 2.605, 8.347], [9.554, 8.838, 12.035], [4.651, 5.591, 5.03], [5.046, 5.304, 8.185], [5.757, 1.38, 6.346], [10.005, 9.47, 9.487], [10.267, 6.33, 7.386], [5.454, 8.846, 10.282], [6.161, 8.542, 7.688], [0.676, 4.146, 8.19], [0.611, 9.318, 12.146], [8.3, 8.687, 6.018], [2.06, 7.514, 8.171], [2.782, 2.344, 5.954], [2.525, 0.723, 11.515], [6.246, 7.569, 5.245], [6.214, 5.723, 7.153], [0.096, 7.979, 9.681], [0.708, 10.489, 9.827], [6.618, 6.0, 12.925], [2.756, 3.814, 5.267], [6.211, 10.37, 5.871], [6.316, 2.149, 10.616], [10.495, 1.789, 7.506], [9.468, 9.701, 8.024], [2.093, 6.323, 5.861], [4.251, 1.66, 5.732], [1.858, 6.1, 10.546], [1.408, 2.483, 9.932], [7.522, 7.33, 9.622], [6.706, 8.83, 6.191], [8.045, 3.649, 5.887], [8.857, 10.811, 14.068], [5.746, 9.454, 17.28], [3.29, 5.213, 5.849], [2.5, 8.71, 10.404], [8.876, 9.16, 13.489], [4.969, 6.597, 9.146], [2.784, 2.144, 10.717], [5.409, 3.984, 9.063], [5.352, 1.961, 13.528], [5.668, 7.264, 12.4], [1.117, 7.121, 6.9], [5.236, 8.751, 11.91], [1.428, 1.684, 5.306], [7.371, 4.934, 5.058], [9.78, 4.975, 8.152], [0.991, 4.713, 14.363], [6.162, 5.963, 5.548], [6.855, 2.518, 5.91], [9.676, 9.382, 6.454], [8.59, 4.231, 7.327], [10.389, 1.69, 5.874], [6.04, 7.836, 9.157], [3.717, 4.89, 7.379], [0.492, 8.458, 6.208], [1.669, 9.926, 11.04], [9.249, 5.362, 9.647], [5.398, 2.362, 9.301], [8.409, 6.37, 10.606], [3.901, 9.827, 22.662], [3.809, 10.046, 17.145], [0.688, 3.379, 18.33], [9.01, 6.397, 16.913], [2.152, 3.427, 22.232], [2.152, 8.676, 22.23], [10.6, 4.914, 17.148], [7.404, 7.386, 22.598], [5.63, 1.711, 16.587], [3.901, 6.012, 21.131], [5.652, 8.675, 22.23], [2.019, 0.726, 16.922], [8.65, 1.202, 12.793], [4.235, 4.054, 15.63], [8.913, 3.884, 17.568], [0.405, 0.762, 21.131], [0.396, 8.7, 18.246], [2.208, 6.056, 16.92], [0.4, 4.577, 22.655], [5.651, 10.142, 20.842], [2.108, 2.004, 18.517], [5.474, 2.353, 18.516], [5.782, 7.811, 18.554], [0.438, 9.823, 16.469], [9.123, 7.358, 15.077], [3.816, 8.68, 18.672], [0.403, 7.388, 22.598], [3.903, 2.137, 22.604], [2.152, 4.891, 20.84], [7.526, 10.407, 17.076], [4.161, 5.101, 17.372], [9.154, 10.146, 20.838], [2.154, 2.164, 20.65], [9.155, 7.417, 20.644], [9.152, 3.425, 22.225], [0.403, 9.829, 22.656], [9.378, 2.204, 18.538], [7.399, 4.576, 22.651], [5.649, 2.163, 20.644], [7.403, 2.136, 22.595], [9.092, 7.669, 18.53], [2.135, 7.49, 18.44], [5.652, 7.414, 20.646], [9.428, 0.746, 17.212], [5.65, 3.426, 22.225], [9.151, 4.894, 20.837], [9.158, 2.166, 20.642], [0.401, 6.011, 21.13], [2.154, 7.413, 20.647], [7.402, 0.759, 21.129], [0.456, 0.981, 19.14], [3.902, 4.578, 22.658], [2.395, 8.684, 16.6], [7.401, 6.011, 21.13], [3.902, 0.76, 21.136], [10.859, 6.18, 18.892], [7.598, 8.965, 18.751], [2.694, 1.159, 14.049], [3.81, 6.197, 19.05], [3.935, 0.886, 18.883], [2.155, 10.14, 20.838], [9.153, 8.678, 22.226], [7.362, 1.336, 18.766], [3.902, 7.386, 22.602], [0.402, 2.136, 22.602], [5.65, 4.892, 20.836], [3.586, 3.36, 18.295], [7.402, 9.827, 22.655], [7.423, 6.382, 19.006], [0.839, 3.705, 13.118], [5.923, 4.165, 18.071], [10.284, 5.634, 14.994], [5.333, 3.305, 12.019], [7.318, 0.74, 11.548], [2.107, 4.891, 11.995], [7.13, 4.04, 15.52], [3.794, 9.128, 12.609], [4.473, 9.998, 15.19], [1.025, 2.068, 14.339], [10.331, 0.523, 14.774], [1.111, 3.701, 15.667], [8.842, 8.853, 16.499], [5.566, 6.558, 17.02], [7.591, 6.6, 14.076], [7.372, 5.161, 17.239], [4.211, 10.791, 13.601], [0.426, 8.275, 15.095], [5.713, 3.079, 15.13], [6.023, 10.076, 12.452], [7.651, 10.847, 15.132], [2.09, 7.249, 15.192]]}, "run_times": ["melt and quench of 2 cells with the learned potential PET-MAD, 64 runs (163 atoms): 2,509 to 5,820 s each on 4 vCPUs (AMD EPYC, Intel Xeon).", "r²SCAN relaxation, 128 runs (163 atoms): 96 to 949 s each on 16 vCPUs (AMD EPYC, Intel Xeon).", "HSE06 single point, 4 runs (163 atoms): 372 to 1,101 s each on 16 vCPUs (AMD EPYC, Intel Xeon)."]}